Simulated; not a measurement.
{"formula": "KB4O6F", "space_group": "Cc", "property": "effective masses", "method": {"name": "r²SCAN without spin–orbit coupling or phonons, as the bare bands' conductivity masses, averaged over each edge's carriers at 300 K", "program": "The DFT code and BoltzTraP2 26.3.1", "known_error": "We have no test on bands as narrow as its holes', whose masses depend strongly on the functional, and whose real carriers often hop as small polarons, while in our tests the electrons' masses of 12 semiconductors were 8% off HSE06's."}, "notes": ["A carrier's mass is the harmonic mean over directions.", "The distance to the next band is the least at one k-point, among the states within 0.1 eV of the edge.", "Values are capped at 50 mₑ. A heavier mass is only rough, and the interpolation's noise can make it far too light.", "Coordinates of k are in the reciprocal axes of the conventional cell.", "The remaining notes are on the crystal's structure and ground state.", "The gap in r²SCAN is typically 20 to 30% too narrow, by our tests."], "caution": "The crystal's structure or ground state is in some doubt; see the notes after the results.", "values": {"electron_mass_mₑ": 0.64, "electron_masses_by_direction_mₑ": {"at 5° from the normal to the ab plane": 0.5, "along b": 0.72, "at 5° from a": 0.77}, "electron_density_of_states_mass_mₑ": 0.64, "effective_density_of_conduction_states_at_300_K_per_cm3": 1.3e+19, "conduction_bottom_at": "Γ", "distance_to_the_next_conduction_band_eV": 0.97, "hole_mass_mₑ": 9.0, "hole_masses_by_direction_mₑ": {"along b": 4.1, "at 2° from a": 12, "at 2° from the normal to the ab plane": "over 50"}, "hole_density_of_states_mass_mₑ": 20, "effective_density_of_valence_states_at_300_K_per_cm3": 2.2e+21, "valence_top_at": "near k = (0.03, 0, 0.32)", "distance_to_the_next_valence_band_eV": 0.0}, "structure": {"cell": {"a": 6.767, "b": 11.438, "c": 7.406, "beta": 95.07}, "sites": [["K", "4a", 0, 0.1082, 0], ["B", "4a", -0.0398, 0.335, 0.5094], ["B", "4a", 0.1807, 0.1699, 0.5006], ["B", "4a", 0.333, 0.3559, 0.9387], ["B", "4a", 0.4891, 0.0552, 0.4609], ["O", "4a", 0.1882, 0.4406, 0.9303], ["O", "4a", -0.0925, 0.4507, 0.5103], ["O", "4a", 0.148, 0.2968, 0.5093], ["O", "4a", 0.3751, 0.1516, 0.4391], ["O", "4a", 0.3047, 0.2458, 1.0073], ["O", "4a", 0.5154, 0.3857, 0.8874], ["F", "4a", 0.6733, 0.3779, 0.1783]], "relaxed_in": "r²SCAN", "starting_structure": "a calculated one from the Open Quantum Materials Database"}, "ground_state": {"method": "r²SCAN", "program": "dft", "energy_above_hull_meV_per_atom": 16, "magnetic_order": "none"}, "notes_on_the_results": {"notes": ["The valence band comes within 0.02 eV of its top at Γ too.", "Holes, whose edge lies at a point near k = (0.03, 0, 0.32): 4.06 mₑ along b, 12.5 at 2° from a and 170 at 2° from the normal to the ab plane, with a harmonic mean of 9.03. Their band comes within 0.02 eV of that edge at Γ, where the gap counts as direct. Their density-of-states mass, with all bands and valleys, is 19.9 mₑ. At the edge's own wavevector, the next band lies 0.01 eV lower. Among the states within 0.1 eV of the edge, that vertical distance falls to zero.", "The remaining notes are on the crystal's structure and ground state.", "The crystal's relaxation moved far from the starting structure."]}, "run_times": {"this_property": ["r²SCAN single point with band energies, 5 runs (24 atoms, 32 k-points): from 23 s (bands at 60 k-points) to 53 s (bands at 320 k-points) on 16 vCPUs (Intel Xeon), summing to 3.6 min.", "r²SCAN single point with band energies (24 atoms, 32 k-points, bands at 1 k-point): 21 s on 4 vCPUs (Intel Xeon).", "BoltzTraP2, band interpolation and Boltzmann transport (24 atoms, 7 bands, 564 irreducible k-points): 7 s on 4 vCPUs (AMD EPYC).", "Together these used 59 vCPU-minutes."]}}